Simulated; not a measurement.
{"formula": "CaPtAuGe2", "space_group": "P4/nmm", "property": "relaxed structure and formation energy", "method": {"name": "r²SCAN", "program": "dft", "known_error": "On alloys and other crystals with few anions or none in our tests, it missed measured formation enthalpies by 0.05 eV per atom and volumes by 1.5% on average. Its competing phases and elements may have used any of our builds. Put on one zero, their energies agreed within 0.13 meV per atom in nine of ten, but about one magnetic run in fifty ended in another state."}, "notes": ["A learned potential took the relaxation's first steps, and DFT finished it. No distortion of lower symmetry was looked for, except any that an order of spins or orbitals brings, so the crystal may be unstable against one.", "The values with spin–orbit coupling rest on a further run, with no atom moved. All the others leave it out.", "The hull is built from a list of measured and predicted phases of these elements, in the same method. Most of those were relaxed by a learned potential and then loosely by DFT, which in a few left the potential's cell as it was.", "In our tests the cohesive energies of 22 transition metals missed by 0.4 eV per atom on average, and a compound carries its elements' errors in proportion.", "The states at the Fermi level are averaged over about 0.1 eV.", "A label such as Ge1 counts that element's sites, in the structure's order.", "The formation energy is relative to fcc Ca, fcc Pt, fcc Au and diamond Ge.", "Our list of phases has no other structure of this formula, so none was compared."], "values": {"formation_energy_eV_per_atom": -0.67, "energy_above_hull_meV_per_atom": 4, "cohesive_energy_eV_per_atom": 4.46, "band_gap_eV": 0.0, "states_at_fermi_level_per_eV_per_atom": 0.39, "unenhanced_sommerfeld_coefficient_mJ_per_K2_per_mol_of_atoms": 0.91, "density_g_per_cm3": 9.79, "volume_Å3_per_atom": 19.59, "magnetic_order": "none", "formation_energy_with_spin_orbit_eV_per_atom": -0.67, "band_gap_with_spin_orbit_eV": 0.0, "states_at_fermi_level_with_spin_orbit_per_eV_per_atom": 0.38, "dimensions_of_bonding": 3, "is_polar": false, "nearest_neighbours_Å": {"Pt–Ge": 2.43, "Au–Ge": 2.63, "Ca–Ge": 3.29}, "neighbours": {"Ca": "8 Ge (4 at 3.29 and 4 at 3.35 Å), 4 Pt at 3.37 Å and 4 Au at 3.38 Å", "Pt": "5 Ge (1 at 2.43 and 4 at 2.50 Å) and 4 Ca at 3.37 Å", "Au": "4 Ge at 2.63 Å, 4 Au at 3.10 Å and 4 Ca at 3.38 Å", "Ge1": "4 Pt at 2.50 Å, 4 Ge at 3.10 Å and 4 Ca at 3.35 Å", "Ge2": "1 Pt at 2.43 Å, 4 Au at 2.63 Å and 4 Ca at 3.29 Å"}, "shortest_distances_of_other_pairs_Å": {"Pt–Pt": 3.92}, "lowest_mixture_of_other_formulas": [{"formula": "CaAuGe", "space_group": "Pnma", "share_of_atoms": 0.392, "formation_energy_eV_per_atom": -0.788, "structure_is_from": "the Materials Project"}, {"formula": "Pt2Ge3", "space_group": "Pnma", "share_of_atoms": 0.269, "formation_energy_eV_per_atom": -0.408, "structure_is_from": "the Materials Project"}, {"formula": "CaPt2Ge2", "space_group": "P2_1/c", "share_of_atoms": 0.231, "formation_energy_eV_per_atom": -0.848, "structure_is_from": "OQMD"}, {"formula": "Ca3Au9Ge2", "space_group": "Pnnm", "share_of_atoms": 0.108, "formation_energy_eV_per_atom": -0.557, "structure_is_from": "the Materials Project"}], "energy_above_that_mixture_meV_per_atom": 4}, "structure": {"origin_choice": 2, "cell": {"a": 4.386, "c": 10.186}, "sites": [["Ca", "2c", 0.25, 0.25, 0.2519], ["Pt", "2c", 0.25, 0.25, 0.6177], ["Au", "2a", 0.75, 0.25, 0], ["Ge", "2b", 0.75, 0.25, 0.5], ["Ge", "2c", 0.25, 0.25, 0.8566]], "relaxed_in": "r²SCAN", "before_relaxation": {"source": "a guess, made by putting other elements into another crystal's structure, and relaxing or resizing it with learned potentials", "space_group": "P4/nmm", "origin_choice": 2, "cell": {"a": 4.399, "c": 10.235}, "sites": [["Ca", "2c", 0.25, 0.25, 0.2545], ["Pt", "2c", 0.25, 0.25, 0.6191], ["Au", "2a", 0.75, 0.25, 0], ["Ge", "2b", 0.75, 0.25, 0.5], ["Ge", "2c", 0.25, 0.25, 0.8574]]}}, "notes_on_the_results": {"notes": ["The relaxed crystal is itself among the listed phases, one built by analogy with a form of LaPtAuGe₂.", "No lower state came from starting with parallel spins."]}, "run_times": {"relaxation_and_ground_state": ["The learned potential PET-MAD, first guess at the structure, which DFT may not use (10 atoms): 15 s on 4 vCPUs (Intel Xeon).", "r²SCAN single point, 5 runs (10 atoms): from 9 s (192 k-points, light settings) to 20 s (64 k-points, spin-polarised) on 4 vCPUs (AMD EPYC), summing to 81 s.", "r²SCAN relaxation (10 atoms, 196 k-points, 5 steps): 13 s on 16 vCPUs (AMD EPYC).", "r²SCAN single point with band energies (10 atoms, 256 k-points, bands at 115 k-points): 10 s on 16 vCPUs (Intel Xeon).", "r²SCAN single point with density of states (10 atoms, 147 k-points, 1,176-point k-mesh for the density of states): 9 s on 16 vCPUs (AMD EPYC).", "r²SCAN+SOC single point with density of states (10 atoms, 147 k-points, 1,176-point k-mesh for the density of states): 35 s on 16 vCPUs (AMD EPYC).", "Together these used 24 vCPU-minutes."]}}